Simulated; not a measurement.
{"formula": "AlGeSe", "space_group": "R-3m", "property": "infrared spectrum", "method": {"name": "r²SCAN+rVV10, from the harmonic vibrations at Γ and the Born charges, with the response to a field in r²SCAN", "program": "dft", "known_error": "In our tests of r²SCAN on 200 measured infrared and Raman lines of 41 crystals, half of the frequencies were within 1.6% and nine in ten within 7%, soft ones worst, but no intensity was compared with a measurement."}, "notes": ["By symmetry, the optical modes are 3A1g + 3Eg, seen in Raman spectra alone; and 2A2u + 2Eu, seen in infrared spectra alone.", "Only a few kinds of bond are examined in naming a mode's motion, so it may also stretch others.", "The lines are at their harmonic, transverse frequencies. Stability away from Γ wasn't calculated. Intensities are areas, averaged over directions and for a mole of the formula as it's written. A relative one has the largest as 100, and is null where symmetry forbids the line. Brackets give the direction of the field that is absorbed. Only the main shares of the kinetic energy are given."], "caution": "The crystal's structure or ground state is in some doubt; see the notes after the results.", "structure": {"cell": {"a": 3.859, "c": 33.795}, "sites": [["Al", "6c", 0, 0, 0.2522], ["Ge", "6c", 0, 0, 0.18], ["Se", "6c", 0, 0, 0.3827]], "relaxed_in": "r²SCAN+rVV10", "starting_structure": "a calculated one, made by putting other elements into a structure from the Materials Project or the Crystallography Open Database and relaxing it with the learned potential PET-OMat"}, "values": {"infrared_active_lines": 4, "strongest_line_cm-1": 286, "its_intensity_km_per_mol": 514, "total_intensity_km_per_mol": 615, "highest_polar_longitudinal_frequency_cm-1": 416, "lines": [{"frequency_cm-1": 56, "symmetry": "Eg", "relative_intensity": null, "raman_active": true, "kinetic_energy": "Se 77%, Al 23%"}, {"frequency_cm-1": 65, "symmetry": "Eu (⊥ c)", "relative_intensity": 0, "raman_active": false, "kinetic_energy": "Ge 59%, Se 32%"}, {"frequency_cm-1": 105, "symmetry": "A1g", "relative_intensity": null, "raman_active": true, "kinetic_energy": "Se 86%"}, {"frequency_cm-1": 161, "symmetry": "A2u (∥ c)", "relative_intensity": 0, "raman_active": false, "kinetic_energy": "Se 50%, Ge 50%"}, {"frequency_cm-1": 257, "symmetry": "A1g", "relative_intensity": null, "raman_active": true, "kinetic_energy": "Ge 82%"}, {"frequency_cm-1": 286, "symmetry": "Eu (⊥ c)", "relative_intensity": 100, "raman_active": false, "kinetic_energy": "Al 76%, Se 24%"}, {"frequency_cm-1": 288, "symmetry": "Eg", "relative_intensity": null, "raman_active": true, "kinetic_energy": "Al 77%, Se 23%"}, {"frequency_cm-1": 298, "symmetry": "Eg", "relative_intensity": null, "raman_active": true, "kinetic_energy": "Ge 100%", "motion": "stretches Ge–Ge"}, {"frequency_cm-1": 402, "symmetry": "A2u (∥ c)", "relative_intensity": 19, "raman_active": false, "kinetic_energy": "Al 85%", "motion": "stretches Al–Ge"}, {"frequency_cm-1": 417, "symmetry": "A1g", "relative_intensity": null, "raman_active": true, "kinetic_energy": "Al 80%", "motion": "stretches Al–Ge"}]}, "ground_state": {"method": "r²SCAN+rVV10", "program": "dft", "energy_above_hull_meV_per_atom": 12, "magnetic_order": "none"}, "notes_on_the_results": {"notes": ["The Born charges, as means over directions and each element's atoms, are 2.05 for Al, −0.17 for Ge and −1.88 for Se. A line's dipole needn't follow from the mean Born charges, since their principal values run from 1.52 to 2.31 for Al and from −2.28 to −1.09 for Se.", "The remaining notes are on the crystal's structure and ground state.", "At its size, the gap in r²SCAN+rVV10 is typically 20 to 40% too narrow, by our tests, and can be under half the real one."]}, "run_times": {"this_property": ["r²SCAN+rVV10 finite-difference Γ-point phonons with their ground state (6 atoms, 169 k-points): 18 s on 16 vCPUs (AMD EPYC).", "r²SCAN DFPT permittivity and Born charges with their ground state (6 atoms, 169 k-points, 968-point k-mesh for the density and further k-points of its own for the field's response): 49 s on 16 vCPUs (AMD EPYC).", "Together these used 18 vCPU-minutes."]}}